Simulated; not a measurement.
{"formula": "AgCrSe2", "space_group": "R3m", "property": "surface energy and band edges", "of": {"face": "(0 0 0 1)", "terminations": ["half a plane of Ag, with Se at 2.53 Å beneath it as cut", "half a plane of Ag, with Se at 1.77 Å beneath it as cut"]}, "method": {"name": "r²SCAN on a slab, with HSE06 for the band edges that are marked so", "program": "dft"}, "notes": ["Those differ slightly, which adds to the error of any difference between the runs, and can by itself fail a check.", "The cut leaves half of one plane on each side, and a face that ends in a whole plane can have very different values.", "The cut breaks 16.6 Ag–Se (2.53 to 2.78 Å) bonds per nm², for the two new faces together.", "The slab's two sides differ, so its energy and stress are their means, and any pair of numbers is in the order of the terminations.", "The slab is bare and stoichiometric. A learned potential (PET-OMat) chose its cut and starting positions, from which r²SCAN relaxed it, with its middle held.", "The remaining notes are on the crystal's structure and ground state.", "r²SCAN can choose the wrong magnetic order, or give one to a crystal that really has none."], "caution": "Some of these results are doubtful; see the notes after them.", "structure": {"cell": {"a": 3.729, "c": 21.108}, "sites": [["Ag", "3a", 0, 0, 0], ["Cr", "3a", 0, 0, 0.1511], ["Se", "3a", 0, 0, 0.417], ["Se", "3a", 0, 0, 0.8801]], "relaxed_in": "r²SCAN", "starting_structure": "a measured one from the Crystallography Open Database", "slab": {"atoms": 32, "thickness_A": 28.1, "surface_cell": {"a": 3.73, "b": 6.46, "gamma": 90.0}}}, "values": {"mean_surface_energy_J_per_m2": null, "ionisation_energy_eV": null, "electron_affinity_eV": null}, "ground_state": {"method": "r²SCAN", "program": "dft", "energy_above_hull_meV_per_atom": 0, "magnetic_order": "antiferromagnetic"}, "notes_on_the_results": {"notes": ["The slab, or the cell that it's set against, may not have kept the crystal's state of spins and orbitals, since the slab has under a quarter of that cell's gap. So its figures are unreliable, and none is given as a value.", "The remaining notes are on the crystal's structure and ground state.", "Learned potentials relaxed some other structures of this formula and put them higher, and DFT didn't calculate them, so one may still be lower.", "Without a U, the gap in r²SCAN of a compound with moments on an open d shell can be several times too narrow."], "on_the_method": {"known_error": "None applies, since it gives no value."}}, "run_times": {"this_property": ["The learned potential PET-OMat, first guess at the structure, which DFT may not use (8 atoms): 16 s on 4 vCPUs (Intel Xeon).", "The learned potential PET-OMat, screening and relaxations of candidate slabs, 4 runs (at most 96 atoms): from 45 s (1 face) to 3.9 min (12 faces) on 16 vCPUs, summing to 8.0 min.", "r²SCAN single point, 25 runs (spin-polarised): from 22 s (8 atoms, 208 k-points) to 7.0 min (64 atoms, 45 k-points, cell with vacuum) on 16 vCPUs (AMD EPYC), summing to 67 min.", "r²SCAN single point, 4 runs (spin-polarised): from 36 s (8 atoms, 176 k-points) to 4.8 min (8 atoms, 1,440 k-points) on 4 vCPUs, summing to 7.8 min.", "r²SCAN relaxation in a fixed cell, 8 runs (spin-polarised, cell with vacuum): from 32 s (16 atoms, 24 k-points, 4 steps) to 8.4 min (64 atoms, 20 k-points, 8 steps) on 16 vCPUs, summing to 34 min.", "r²SCAN single point with band energies (96 atoms, 8 k-points, bands at 17 k-points, spin-polarised, cell with vacuum): 13 min on 16 vCPUs (AMD EPYC).", "r²SCAN single point with band energies, 2 runs (8 atoms, bands at 1 k-point, spin-polarised): 10 s (49 k-points) and 16 s (128 k-points) on 4 vCPUs (AMD EPYC).", "HSE06 single point with band energies (8 atoms, 49 k-points, bands at 3 k-points, spin-polarised): 42 s on 16 vCPUs (AMD EPYC).", "PBEsol+U single point, 6 runs (8 atoms, 16 k-points, spin-polarised): 3 to 11 s each on 4 vCPUs, summing to 38 s.", "PBEsol+U search for the lowest filling of the orbitals (8 atoms, 16 k-points, spin-polarised, light settings): 5 s on 4 vCPUs (Intel Xeon 6975P-C).", "HSE06 single point with band energies (8 atoms, 49 k-points, bands at 3 k-points, spin-polarised): 1.9 min on 16 vCPUs (AMD EPYC).", "HSE06 single point (64 atoms, 3 k-points, spin-polarised, cell with vacuum): 3.2 h on 32 vCPUs (Intel Xeon).", "HSE06 single point (16 atoms, 24 k-points, spin-polarised, cell with vacuum): 43 min on 16 vCPUs (AMD EPYC).", "Together these used 147 vCPU-hours.", "These runs were for 7 cuts of its faces together."]}}